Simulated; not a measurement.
{"formula": "CaBeZr2N4", "space_group": "Cmcm", "property": "orbital make-up of the electronic states", "method": {"name": "r²SCAN, with Löwdin's projections of the states", "program": "our DFT code", "known_error": "In our tests on 61 crystals, our DFT code and VASP agreed within 0.05 eV on a centre and 1 point on a share nine times in ten, but another choice of orbitals often changes a share by 10 to 60% of itself, and typically moves a centre by 0.1 eV, or by 0.3 for an early metal's d and 0.7 for a metal's p."}, "notes": ["Our DFT code projects the states on free atoms' orbitals, made orthogonal by Löwdin's method, and our own script averages over energy, so counts and shares are approximate.", "A shell's centre is the mean energy of the middle 80% of its filled states, over all its element's atoms, and its marks are the means around their 10% and 90% points. Its count includes its share of the bonds, so a formally empty shell has one too.", "What a shell has below the lowest energy that is counted, as in the 2s bands of N, O and F, is left out, so its count can be short.", "Energies are from the valence-band top, and states are counted down to −12 eV. A shell may have gaps between its marks, so its centre is a mean and needn't be a level. Weight in a distant band can pull a mark far out, and the centre too.", "The shares of the highest filled and the lowest empty state are means over any states that are degenerate with them. Those within 0.3 eV can differ, since a flatter band nearby can outweigh that state.", "The rest of the states lies in shells that aren't named, such as most elements' outer s, or in no orbital, as between the atoms. Most metals' empty p shells aren't projected on, so their neighbours' counts and shares take in part of that weight.", "The empty d shell of Ca is projected on for the shares, and not for the counts.", "The d shell of Ca is wide enough to take in part of the neighbours' states, so its weight in the filled states can be too high."], "values": {"filled_shells": {"Zr 4d": {"electrons_per_atom": 2.1, "centre_eV": -3.04, "lower_mark_eV": -4.6, "upper_mark_eV": -1.4}, "N 2p": {"electrons_per_atom": 4.3, "centre_eV": -2.35, "lower_mark_eV": -4.3, "upper_mark_eV": -0.7}}, "shares_within_0.3_eV_of_the_valence_band_top_percent": {"N 2p": 91, "Zr 4d": 3, "Ca 3d": 2, "the rest": 4}, "shares_within_0.3_eV_of_the_conduction_band_bottom_percent": {"Zr 4d": 63, "N 2p": 16, "Ca 3d": 14, "the rest": 7}, "shares_of_the_highest_filled_state_percent": {"N 2p": 93, "Ca 3d": 2, "Zr 4d": 1, "the rest": 4}, "shares_of_the_lowest_empty_state_percent": {"Zr 4d": 66, "Ca 3d": 16, "N 2p": 11, "the rest": 7}}, "structure": {"cell": {"a": 3.232, "b": 10.816, "c": 10.8}, "sites": [["Ca", "4c", 0, 0.099, 0.25], ["Be", "4c", 0, 0.826, 0.25], ["Zr", "8f", 0, 0.366, 0.0554], ["N", "4a", 0, 0, 0], ["N", "4c", 0, 0.4184, 0.25], ["N", "8f", 0, 0.2589, 0.6173]], "relaxed_in": "r²SCAN", "starting_structure": "a calculated one from the Alexandria database"}, "ground_state": {"method": "r²SCAN", "program": "our DFT code", "energy_above_hull_meV_per_atom": 0, "magnetic_order": "none"}, "notes_on_the_results": {"notes": ["The remaining notes are on the crystal's structure and ground state.", "At its size, the gap in r²SCAN is typically 20 to 40% too narrow, by our tests, and can be under half the real one."]}, "run_times": {"this_property": ["Our DFT code, r²SCAN single point with density of states, 2 runs (16 atoms, 300 k-points, 1,944-point k-mesh for the density of states): 42 to 44 s each on 16 vCPUs (Intel Xeon).", "Of these, the runs added for the analysis of the shells (methods run: r²SCAN) used 12 vCPU-minutes.", "Of these, the runs added for the analysis of the band edges (methods run: r²SCAN) used 11 vCPU-minutes.", "A calculation may also rest on runs that weren't added for it."]}}